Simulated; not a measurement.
{"formula": "CrRhIr2", "space_group": "Ama2", "property": "plasma frequency and Fermi velocity", "method": {"name": "r²SCAN", "program": "The DFT code and BoltzTraP2 26.3.1", "known_error": "In our tests on 28 metals, its plasma frequencies missed the measured ones by 13% in the median and were mostly too high, most of all in the magnets Fe and FeSn, at 1.7 and 2.6 times the measured."}, "notes": ["BoltzTraP2 interpolated the bands from 1957 irreducible k-points. The sums over the Fermi surface are at 300 K, without spin–orbit coupling. The plasma frequency is Drude's, unscreened. All electrons are taken to have one mean free path λ, which isn't calculated. Correlations that make electrons heavier are left out.", "These are the figures of the magnetic order that is given, and can change much with that order.", "The remaining notes are on the crystal's structure and ground state.", "r²SCAN puts the magnetic metals Cr, Fe and Co too low in energy beside many of their compounds, so one that has been made can seem unstable, most of all where that element is among its competing phases.", "A non-collinear magnetic order, of which none was calculated, may be lower.", "r²SCAN can give a metal moments that are too large, or that the real one lacks, and can choose the wrong order."], "caution": "The crystal's structure or ground state is in some doubt; see the notes after the results.", "values": {"plasma_frequency_eV": 4.27, "rms_fermi_velocity_1e5_m_per_s": 3.33, "resistivity_times_mean_free_path_1e-16_ohm_m2": 9.57, "lowest_plasma_frequency_eV": 3.12, "highest_plasma_frequency_eV": 4.75, "resistivity_times_mean_free_path_along_best_axis_1e-16_ohm_m2": 7.93, "resistivity_times_mean_free_path_along_worst_axis_1e-16_ohm_m2": 15.8}, "structure": {"cell": {"a": 4.305, "b": 9.38, "c": 5.403}, "sites": [["Cr", "4b", 0.25, 0.1675, 0], ["Rh", "4b", 0.25, 0.4164, 0.2524], ["Ir", "4b", 0.25, 0.1685, 0.5008], ["Ir", "4b", 0.25, 0.4156, 0.7469]], "relaxed_in": "r²SCAN", "starting_structure": "a calculated one from the Open Quantum Materials Database"}, "ground_state": {"method": "r²SCAN", "program": "dft", "energy_above_hull_meV_per_atom": 34, "magnetic_order": "antiferromagnetic", "kind_of_order_is_decided_in_this_method": false}, "notes_on_the_results": {"notes": ["The plasma frequency is 4.75 eV along c, 4.72 along b and 3.12 along a, with a root mean square of 4.27. On their own k-mesh, these sums have 0.86 states per eV and atom at the Fermi level.", "The resistivity times λ is 7.93 × 10⁻¹⁶ Ω m² along c, 8.05 along b and 15.8 along a, with a harmonic mean of 9.57.", "The remaining notes are on the crystal's structure and ground state.", "The magnetic order is undecided, since the lowest states are too close to rank with confidence.", "In its magnetic order, a distortion shifts atoms by up to 0.02 Å, which is averaged out in the structure that is given."]}, "run_times": {"this_property": ["r²SCAN single point with band energies, 6 runs (16 atoms, 432 k-points, spin-polarised): from 70 s (bands at 105 k-points) to 2.1 min (bands at 347 k-points) on 16 vCPUs (AMD EPYC), summing to 11 min.", "BoltzTraP2, band interpolation and Boltzmann transport, 4 runs (16 atoms): from 6 s (36 bands, 105 irreducible k-points) to 38 s (38 bands, 1,957 irreducible k-points) on 4 vCPUs (AMD EPYC), summing to 62 s.", "r²SCAN single point with band energies, 7 runs (16 atoms, 432 k-points, spin-polarised): from 1.8 min to 2.9 min (both of those: bands at 326 k-points) on 16 vCPUs, summing to 15 min.", "Together these used 7.1 vCPU-hours."]}}